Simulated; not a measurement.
{"formula": "Hf2MnIr", "space_group": "Fm-3m", "property": "plasma frequency and Fermi velocity", "method": {"name": "r²SCAN", "program": "The DFT code and BoltzTraP2 26.3.1", "known_error": "In our tests on 28 metals, its plasma frequencies missed the measured ones by 13% in the median and were mostly too high, most of all in the magnets Fe and FeSn, at 1.7 and 2.6 times the measured."}, "notes": ["BoltzTraP2 interpolated the bands from 12341 irreducible k-points. The sums over the Fermi surface are at 300 K, without spin–orbit coupling. The plasma frequency is Drude's, unscreened. All electrons are taken to have one mean free path λ, which isn't calculated. Correlations that make electrons heavier are left out."], "structure": {"cell": {"a": 6.412}, "sites": [["Hf", "8c", 0.25, 0.25, 0.25], ["Mn", "4a", 0, 0, 0], ["Ir", "4b", 0.5, 0.5, 0.5]], "relaxed_in": "r²SCAN", "starting_structure": "a calculated one from the Materials Project"}, "values": {"plasma_frequency_eV": 2.69, "rms_fermi_velocity_1e5_m_per_s": 5.56, "resistivity_times_mean_free_path_1e-16_ohm_m2": 40.5}, "ground_state": {"method": "r²SCAN", "program": "dft", "energy_above_hull_meV_per_atom": 39, "magnetic_order": "none"}, "notes_on_the_results": {"notes": ["On their own k-mesh, these sums have 0.15 states per eV and atom at the Fermi level.", "The remaining notes are on the crystal's structure and ground state.", "Spin–orbit coupling takes the ground state's density of states at the Fermi level from 0.14 to 0.11 per eV per atom. The states vary steeply with energy near the Fermi level, so their average can be far from the density at that level itself."]}, "run_times": {"this_property": ["r²SCAN single point with band energies, 10 runs (4 atoms, 9×9×9 k-mesh): from 8 s (bands at 47 k-points) to 22 s (bands at 320 k-points) on 4 vCPUs (AMD EPYC), summing to 2.5 min.", "r²SCAN single point with band energies, 8 runs (4 atoms, 9×9×9 k-mesh): from 10 s (bands at 2,469 k-points) to 15 s (bands at 2,468 k-points) on 16 vCPUs (AMD EPYC), summing to 1.7 min.", "BoltzTraP2, band interpolation and Boltzmann transport, 5 runs (4 atoms, 4 bands): from 5 s (47 irreducible k-points) to 36 s (1,661 irreducible k-points) on 4 vCPUs (AMD EPYC), summing to 66 s.", "BoltzTraP2, band interpolation and Boltzmann transport, 2 runs (4 atoms, 4 bands): 4.0 min (4,495 irreducible k-points) and 29 min (12,341 irreducible k-points) on 32 vCPUs.", "Together these used 18 vCPU-hours."]}}